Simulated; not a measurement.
{"formula": "CaMg2Zn6", "space_group": "Immm", "property": "electric field gradients and quadrupole couplings", "method": {"name": "r²SCAN", "program": "dft", "known_error": "In our tests on 74 crystals, 83 quadrupole couplings of various elements lay typically 10% from the measured ones, and within 25% four times in five, though small ones can be far off."}, "notes": ["The gradients are for atoms at rest. Vzz is the tensor's principal value of largest size. A coupling is the size of eQVzz/h, for the isotope's tabulated quadrupole moment Q (Stone, IAEA, INDC(NDS)-0833, 2021). A site's number counts its element's sites in the structure's order."], "caution": "Some of these results are doubtful; see the notes after them.", "structure": {"cell": {"a": 3.365, "b": 7.5, "c": 13.091}, "sites": [["Ca", "2a", 0, 0, 0], ["Mg", "4j", 0.5, 0, 0.3592], ["Zn", "4h", 0, 0.1691, 0.5], ["Zn", "8l", 0, 0.3178, 0.3228]], "relaxed_in": "r²SCAN", "starting_structure": "a calculated one from the Alexandria database"}, "values": {"sites": {"Ca": {"Vzz_1e21_V_per_m2": 1.18, "asymmetry": 0.43, "isotope": "43Ca", "quadrupole_coupling_size_MHz": 1.17, "highest_NQR_line_MHz": 0.246}, "Mg": {"Vzz_1e21_V_per_m2": 0.6, "asymmetry": 0.76, "isotope": "25Mg", "quadrupole_coupling_size_MHz": 2.91, "highest_NQR_line_MHz": 0.801}, "Zn1": {"Vzz_1e21_V_per_m2": 6.8, "asymmetry": 0.22, "Vzz_axis": "along a", "isotope": "67Zn", "quadrupole_coupling_size_MHz": 20.1, "highest_NQR_line_MHz": 5.96}, "Zn2": {"Vzz_1e21_V_per_m2": 4.56, "asymmetry": 0.93, "Vzz_axis": "along a", "isotope": "67Zn", "quadrupole_coupling_size_MHz": 13.5, "highest_NQR_line_MHz": 3.6}}}, "ground_state": {"method": "r²SCAN", "program": "dft", "energy_above_hull_meV_per_atom": 106, "magnetic_order": "none"}, "notes_on_the_results": {"notes": ["At Ca and Mg, a coarser mesh of k-points may change the gradient by up to a quarter, or by 0.04 × 10²¹ V/m² where it is small.", "Where the asymmetry is near 1, Vzz's sign and axis say little."]}, "run_times": {"this_property": ["r²SCAN single point with electric field gradients, 2 runs (9 atoms): 17 s (1,280 k-points) and 32 s (3,000 k-points) on 16 vCPUs (Intel Xeon)."]}}